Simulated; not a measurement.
{"formula": "Cr6NiIr5", "space_group": "Immm", "property": "relaxed structure and formation energy", "method": {"name": "r²SCAN", "program": "dft", "known_error": "On magnetic metals in our tests, it missed measured formation enthalpies by 0.08 eV per atom and volumes by 2% on average. Its competing phases and elements may have used any of our builds. Put on one zero, their energies agreed within 0.13 meV per atom in nine of ten, but about one magnetic run in fifty ended in another state."}, "notes": ["A learned potential took the relaxation's first steps, and DFT finished it. No distortion of lower symmetry was looked for, except any that an order of spins or orbitals brings, so the crystal may be unstable against one.", "The values with spin–orbit coupling rest on a further run, with no atom moved and the spins started along c. All the others leave it out.", "The hull is built from a list of measured and predicted phases of these elements, in the same method. Most of those were relaxed by a learned potential and then loosely by DFT, which in a few left the potential's cell as it was.", "In our tests the cohesive energies of 22 transition metals missed by 0.4 eV per atom on average, and a compound carries its elements' errors in proportion.", "The states at the Fermi level are averaged over about 0.1 eV.", "A label such as Cr1 counts that element's sites, in the structure's order.", "The formation energy is relative to antiferromagnetic bcc Cr, ferromagnetic fcc Ni and fcc Ir.", "Our list of phases has no other structure of this formula, so none was compared.", "r²SCAN puts the magnetic metals Cr, Fe and Co too low in energy beside many of their compounds, so one that has been made can seem unstable, most of all where that element is among its competing phases. In our tests, the formation energies of CoSb, Co₂P, Zr₂Co, HfCo₂, FeGe, FeSi and Cr₃Si lay about 0.1 to 0.2 eV per atom above measured ones, but those of Pt's alloys with Cr or Fe (CrPt₃, FePt, FePt₃ and Fe₃Pt) lay about as far below.", "r²SCAN can give a metal moments that are too large, or that the real one lacks, and can choose the wrong order.", "r²SCAN's large moments on Cr made several metals' volumes over 5% too large in our tests."], "structure": {"cell": {"a": 3.795, "b": 7.398, "c": 11.37}, "sites": [["Cr", "4g", 0, 0.2473, 0], ["Cr", "8l", 0, 0.251, 0.3349], ["Ni", "2b", 0, 0.5, 0.5], ["Ir", "2c", 0.5, 0.5, 0], ["Ir", "4i", 0, 0, 0.1608], ["Ir", "4j", 0.5, 0, 0.331]], "relaxed_in": "r²SCAN", "before_relaxation": {"source": "a calculated one from the Alexandria database", "space_group": "Immm", "cell": {"a": 3.743, "b": 7.37, "c": 11.37}, "sites": [["Cr", "4g", 0, 0.2478, 0], ["Cr", "8l", 0, 0.2517, 0.3364], ["Ni", "2b", 0, 0.5, 0.5], ["Ir", "2c", 0.5, 0.5, 0], ["Ir", "4i", 0, 0, 0.1604], ["Ir", "4j", 0.5, 0, 0.3302]]}}, "values": {"formation_energy_eV_per_atom": -0.202, "energy_above_hull_meV_per_atom": 6, "cohesive_energy_eV_per_atom": 5.3, "band_gap_eV": 0.0, "states_at_fermi_level_per_eV_per_atom": 1.17, "unenhanced_sommerfeld_coefficient_mJ_per_K2_per_mol_of_atoms": 2.75, "density_g_per_cm3": 13.86, "volume_Å3_per_atom": 13.3, "magnetic_order": "antiferromagnetic", "kind_of_order_is_decided_in_this_method": true, "net_moment_μB_per_formula_unit": 0.0, "formation_energy_with_spin_orbit_eV_per_atom": -0.203, "band_gap_with_spin_orbit_eV": 0.0, "states_at_fermi_level_with_spin_orbit_per_eV_per_atom": 1.15, "dimensions_of_bonding": 3, "is_polar": false, "nearest_neighbours_Å": {"Cr–Ir": 2.59, "Cr–Ni": 2.63}, "neighbours": {"Cr1": "6 Ir (2 at 2.59, 2 at 2.66 and 2 at 2.68 Å), 2 Ni at 2.64 Å and 4 Cr at 2.67 Å [cuboctahedron]", "Cr2": "1 Ni at 2.63 Å, 7 Ir at 2.64 to 2.71 Å and 4 Cr (2 at 2.67 and 2 at 2.71 Å) [cuboctahedron]", "Ni": "8 Cr (4 at 2.63 and 4 at 2.64 Å) and 4 Ir at 2.64 Å [cuboctahedron]", "Ir1": "8 Cr (4 at 2.64 and 4 at 2.66 Å) and 4 Ir at 2.70 Å [cuboctahedron]", "Ir2": "8 Cr (2 at 2.59, 4 at 2.65 and 2 at 2.71 Å), 2 Ni at 2.64 Å and 2 Ir at 2.71 Å [cuboctahedron]", "Ir3": "8 Cr (2 at 2.64, 4 at 2.66 and 2 at 2.68 Å) and 4 Ir (2 at 2.70 and 2 at 2.71 Å) [cuboctahedron]"}, "shortest_distances_of_other_pairs_Å": {"Ni–Ni": 3.8}, "lowest_mixture_of_other_formulas": [{"formula": "CrIr", "space_group": "Pmma", "share_of_atoms": 0.833, "formation_energy_eV_per_atom": -0.249, "structure_is_by_analogy": true}, {"formula": "Cr", "share_of_atoms": 0.083}, {"formula": "Ni", "share_of_atoms": 0.083}], "energy_above_that_mixture_meV_per_atom": 6}, "run_times": {"relaxation_and_ground_state": ["The learned potential PET-OMat, first guess at the structure, which DFT may not use (12 atoms): 8 s on 4 vCPUs (Intel Xeon).", "r²SCAN single point (12 atoms, 72 k-points, spin-polarised): 3.2 min on 4 vCPUs (AMD EPYC).", "r²SCAN relaxation, 5 runs (spin-polarised): from 14 s (12 atoms, 288 k-points, 6 steps) to 99 s (24 atoms, 135 k-points, 6 steps) on 16 vCPUs, summing to 3.2 min.", "r²SCAN single point (12 atoms, 288 k-points, light settings): 11 s on 4 vCPUs (Intel Xeon).", "r²SCAN single point, 29 runs (spin-polarised): from 8 s (12 atoms, 288 k-points, light settings) to 41 s (24 atoms, 216 k-points, light settings) on 16 vCPUs, summing to 9.2 min.", "r²SCAN single point with band energies (24 atoms, 270 k-points, bands at 150 k-points, spin-polarised): 58 s on 16 vCPUs (AMD EPYC).", "r²SCAN single point with density of states (24 atoms, 72 k-points, 576-point k-mesh for the density of states, spin-polarised): 28 s on 16 vCPUs (AMD EPYC).", "r²SCAN+SOC single point with density of states (24 atoms, 72 k-points, 576-point k-mesh for the density of states): 3.7 min on 16 vCPUs (Intel Xeon).", "Together these used 4.9 vCPU-hours."]}}